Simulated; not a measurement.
{"formula": "GaRhF6", "space_group": "C2/m", "property": "spin–orbit splittings at the band edges", "method": {"name": "r²SCAN with spin–orbit coupling", "program": "dft", "known_error": "In our tests on 11 semiconductors with no atom heavier than tellurium, r²SCAN's split-off energies were typically 5% under the measured ones (in Carrier and Wei, arXiv:cond-mat/0403409), while its gaps are usually too narrow, and its spin splittings have had only one test against measurement (Sakano et al., arXiv:1205.3005)."}, "notes": ["The bands, and so the gap, were made self-consistent with spin–orbit coupling, with no atom moved.", "The crystal has an inversion, which with time reversal keeps every level twofold, so no band's spins are split.", "Coordinates of k are in the reciprocal axes of the conventional cell.", "The remaining notes are on the crystal's structure and ground state.", "In our tests on compounds of Rh, Ir, Pd, Pt or Au with oxygen or a halogen, the gap in r²SCAN+rVV10 was typically 30 to 50% narrower than HSE06's, which may itself be too wide."], "structure": {"cell": {"a": 4.878, "b": 8.203, "c": 4.873, "beta": 104.24}, "sites": [["Ga", "2a", 0, 0, 0], ["Rh", "2d", 0, 0.5, 0.5], ["F", "4i", 0.2472, 0, 0.7594], ["F", "8j", 0.2392, 0.1514, 0.2431]], "relaxed_in": "r²SCAN+rVV10", "starting_structure": "a calculated one from the Alexandria database"}, "values": {"r²SCAN_gap_without_the_coupling_eV": 2.24, "r²SCAN_gap_with_the_coupling_eV": 2.22, "valence_top_at": "Γ", "conduction_bottom_at": "near k = (0.46, 0.01, −0.45)", "valence_spin_splitting_meV": 0, "valence_spin_splitting_coefficient_α_eV_Å": 0, "conduction_spin_splitting_meV": 0, "conduction_spin_splitting_coefficient_α_eV_Å": 0}, "ground_state": {"method": "r²SCAN+rVV10", "program": "dft", "energy_above_hull_meV_per_atom": 87, "magnetic_order": "none"}, "notes_on_the_results": {"notes": ["Without the coupling, neither edge is a threefold level that lies clear of the other bands, so no split-off energy is given."]}, "run_times": {"this_property": ["r²SCAN single point, 2 runs (8 atoms): 6 s (96 k-points) and 14 s (432 k-points) on 4 vCPUs (AMD EPYC).", "r²SCAN single point with band energies, 3 runs (8 atoms, 96 k-points): from 6 s (bands at 15 k-points) to 13 s (bands at 194 k-points) on 4 vCPUs (AMD EPYC), summing to 27 s.", "r²SCAN+SOC single point with band energies (8 atoms, 96 k-points, with a search for the band edges over many further k-points): 18 s on 16 vCPUs (AMD EPYC).", "Together these used 7.9 vCPU-minutes."]}}